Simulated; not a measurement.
{"series": "on several surfaces: first AlEt₃ monomer binds at X–H and loses Et as C₂H₆; and in this step NH₃ replaces the grafted group's Et with NH₂, releasing C₂H₆", "what_changes": "the surface", "about": "These values are gathered from the members' own records, and the series may have further members that aren't given here. A pair of members is compared in the methods that have both. The methods disagree on it if two put it in opposite orders, each by more than any stated margin, and it's otherwise too close to tell if one is within that margin. Signs are counted likewise. A percentage is null where the mean size is within the margin. Agreement between methods doesn't show that they're right.", "quantities": [{"quantity": "the barrier from the lowest earlier minimum on the surface to the saddle, in eV"}, {"quantity": "the largest rise on the whole way from the reactants to the products, any desorption included, in eV"}, {"quantity": "the saddle's energy from the gas, in eV"}, {"quantity": "the adsorption energy, in eV", "methods_and_checks": [{"for": ["AlN(10-10), with one NH₂ on each top Al and one H on each top N", "β-Si₃N₄(0001) with 6.0 NH₂ and 6.0 NH per nm²"], "about": "Plane-wave PAW DFT on slabs in the DFT code, with no zero-point terms. A learned potential proposed the structures, r²SCAN+rVV10 converged them, and any other method is a single point on those. This sort of step missed our check against measurements. Against 4 measured apparent activation energies, of silanes with silica's OH and of water with Al–CH₃, with zero-point terms added, r²SCAN+rVV10 was off by 0.27 eV on average (31% of their mean size), and too low in 2. On the same structures the error was 0.26 eV (30%) in HSE06-D3(BJ), 0.28 eV (33%) in rev-vdW-DF2, 0.48 eV (56%) in RPBE. Of 5 differences over 0.3 eV between those cases, r²SCAN+rVV10 had the right sign in 3, and was off by 0.45 eV (55%) on average. One reference was measured in supercritical CO₂, and one is our slope through two measured rates. No barrier of a metal precursor, or on a nitride, was checked. As a rough test of energies, one molecule's ligand exchanges in r²SCAN+rVV10 released this share of a whole cycle's measured heat, which includes the film's condensation: 72% for Al₂O₃. RPBE has no dispersion term, so can put a state that dispersion binds, as it does a large adsorbed molecule, far too high. The methods' agreement is therefore also counted without it."}, {"for": ["α-cristobalite SiO₂(101) with 4.9 single silanols per nm²"], "about": "Plane-wave PAW DFT on slabs in the DFT code, with no zero-point terms. A learned potential proposed the structures, r²SCAN+rVV10 converged them, and any other method is a single point on those. This sort of step missed our check against measurements. Against 4 measured apparent activation energies, of silanes with silica's OH and of water with Al–CH₃, with zero-point terms added, r²SCAN+rVV10 was off by 0.27 eV on average (31% of their mean size), and too low in 2. On the same structures the error was 0.26 eV (30%) in HSE06-D3(BJ), 0.28 eV (33%) in rev-vdW-DF2, 0.48 eV (56%) in RPBE. Of 5 differences over 0.3 eV between those cases, r²SCAN+rVV10 had the right sign in 3, and was off by 0.45 eV (55%) on average. One reference was measured in supercritical CO₂, and one is our slope through two measured rates. No barrier of a metal precursor, or on a nitride, was checked. As a rough test of energies, one molecule's ligand exchanges in r²SCAN+rVV10 released this share of a whole cycle's measured heat, which includes the film's condensation: 72% for Al₂O₃. RPBE has no dispersion term, so can put a state that dispersion binds, as it does a large adsorbed molecule, far too high. The methods' agreement is therefore also counted without it. A value “on a cluster” is a hybrid's on the slab, corrected to the named method on a cluster that is cut from it, and so isn't independent of that hybrid's."}], "members": [{"member": "AlN(10-10), with one NH₂ on each top Al and one H on each top N", "note": "Its own record lists a doubt.", "r²SCAN+rVV10": -0.43, "HSE06-D3(BJ)": -0.42, "rev-vdW-DF2": -0.38, "RPBE": 0.02, "ωB97M-V": -0.42}, {"member": "α-cristobalite SiO₂(101) with 4.9 single silanols per nm²", "note": "In its adsorbed state a bond of the surface's own has already changed.", "r²SCAN+rVV10": -1.04, "CCSD(T) on a cluster": -1.02, "HSE06-D3(BJ)": -1.09, "rev-vdW-DF2": -0.99, "RPBE": -0.83, "ωB97M-V": -1.0}, {"member": "β-Si₃N₄(0001) with 6.0 NH₂ and 6.0 NH per nm²", "note": "Its own record lists a doubt.", "r²SCAN+rVV10": -0.35, "HSE06-D3(BJ)": -0.34, "rev-vdW-DF2": -0.31, "RPBE": 0.0, "ωB97M-V": -0.34}], "agreement": {"margin": 0.03, "all methods but RPBE and CCSD(T) on a cluster": {"on_each_member's_sign": {"agree": 3, "disagree": 0}, "on_each_pair's_order": {"agree": 3, "disagree": 0}}, "all methods": {"on_each_member's_sign": {"agree": 1, "disagree": 0, "too_close_to_tell": 2}, "on_each_pair's_order": {"agree": 2, "disagree": 0, "too_close_to_tell": 1}}, "HSE06-D3(BJ) against r²SCAN+rVV10": {"on_each_member's_sign": {"agree": 3, "disagree": 0}, "on_each_pair's_order": {"agree": 3, "disagree": 0}, "mean_difference": -0.01, "mean_absolute_difference_as_percent_of_the_mean_size": 3.8, "mean_absolute_difference_in_changes_between_members_as_percent_of_their_mean_size": 8.7}, "rev-vdW-DF2 against r²SCAN+rVV10": {"on_each_member's_sign": {"agree": 3, "disagree": 0}, "on_each_pair's_order": {"agree": 3, "disagree": 0}, "mean_difference": 0.0467, "mean_absolute_difference_as_percent_of_the_mean_size": 7.7, "mean_absolute_difference_in_changes_between_members_as_percent_of_their_mean_size": 1.4}, "ωB97M-V against r²SCAN+rVV10": {"on_each_member's_sign": {"agree": 3, "disagree": 0}, "on_each_pair's_order": {"agree": 3, "disagree": 0}, "mean_difference": 0.02, "mean_absolute_difference_as_percent_of_the_mean_size": 3.3, "mean_absolute_difference_in_changes_between_members_as_percent_of_their_mean_size": 4.3}, "RPBE against r²SCAN+rVV10": {"on_each_member's_sign": {"agree": 1, "disagree": 0, "too_close_to_tell": 2}, "on_each_pair's_order": {"agree": 2, "disagree": 0, "too_close_to_tell": 1}, "mean_difference": 0.337, "mean_absolute_difference_as_percent_of_the_mean_size": 55.5, "mean_absolute_difference_in_changes_between_members_as_percent_of_their_mean_size": 34.8}}}, {"quantity": "the reaction energy, in eV", "methods_and_checks": [{"for": ["AlN(10-10), with one NH₂ on each top Al and one H on each top N", "β-Si₃N₄(0001) with 6.0 NH₂ and 6.0 NH per nm²"], "about": "Plane-wave PAW DFT on slabs in the DFT code, with no zero-point terms. A learned potential proposed the structures, r²SCAN+rVV10 converged them, and any other method is a single point on those. This sort of step missed our check against measurements. Against 4 measured apparent activation energies, of silanes with silica's OH and of water with Al–CH₃, with zero-point terms added, r²SCAN+rVV10 was off by 0.27 eV on average (31% of their mean size), and too low in 2. On the same structures the error was 0.26 eV (30%) in HSE06-D3(BJ), 0.28 eV (33%) in rev-vdW-DF2, 0.48 eV (56%) in RPBE. Of 5 differences over 0.3 eV between those cases, r²SCAN+rVV10 had the right sign in 3, and was off by 0.45 eV (55%) on average. One reference was measured in supercritical CO₂, and one is our slope through two measured rates. No barrier of a metal precursor, or on a nitride, was checked. As a rough test of energies, one molecule's ligand exchanges in r²SCAN+rVV10 released this share of a whole cycle's measured heat, which includes the film's condensation: 72% for Al₂O₃. RPBE has no dispersion term, so can put a state that dispersion binds, as it does a large adsorbed molecule, far too high. The methods' agreement is therefore also counted without it."}, {"for": ["α-cristobalite SiO₂(101) with 4.9 single silanols per nm²"], "about": "Plane-wave PAW DFT on slabs in the DFT code, with no zero-point terms. A learned potential proposed the structures, r²SCAN+rVV10 converged them, and any other method is a single point on those. This sort of step missed our check against measurements. Against 4 measured apparent activation energies, of silanes with silica's OH and of water with Al–CH₃, with zero-point terms added, r²SCAN+rVV10 was off by 0.27 eV on average (31% of their mean size), and too low in 2. On the same structures the error was 0.26 eV (30%) in HSE06-D3(BJ), 0.28 eV (33%) in rev-vdW-DF2, 0.48 eV (56%) in RPBE. Of 5 differences over 0.3 eV between those cases, r²SCAN+rVV10 had the right sign in 3, and was off by 0.45 eV (55%) on average. One reference was measured in supercritical CO₂, and one is our slope through two measured rates. No barrier of a metal precursor, or on a nitride, was checked. As a rough test of energies, one molecule's ligand exchanges in r²SCAN+rVV10 released this share of a whole cycle's measured heat, which includes the film's condensation: 72% for Al₂O₃. RPBE has no dispersion term, so can put a state that dispersion binds, as it does a large adsorbed molecule, far too high. The methods' agreement is therefore also counted without it. A value “on a cluster” is a hybrid's on the slab, corrected to the named method on a cluster that is cut from it, and so isn't independent of that hybrid's."}], "members": [{"member": "AlN(10-10), with one NH₂ on each top Al and one H on each top N", "note": "Its own record lists a doubt.", "r²SCAN+rVV10": -1.29, "HSE06-D3(BJ)": -1.24, "rev-vdW-DF2": -1.24, "RPBE": -1.39, "ωB97M-V": -1.23}, {"member": "α-cristobalite SiO₂(101) with 4.9 single silanols per nm²", "r²SCAN+rVV10": -1.33, "HSE06-D3(BJ)": -1.26, "rev-vdW-DF2": -1.3, "RPBE": -1.36, "ωB97M-V": -1.22}, {"member": "β-Si₃N₄(0001) with 6.0 NH₂ and 6.0 NH per nm²", "note": "Its own record lists a doubt.", "r²SCAN+rVV10": -1.25, "HSE06-D3(BJ)": -1.18, "rev-vdW-DF2": -1.21, "RPBE": -1.44, "ωB97M-V": -1.17}], "agreement": {"margin": 0.03, "all methods but RPBE": {"on_each_member's_sign": {"agree": 3, "disagree": 0}, "on_each_pair's_order": {"agree": 1, "disagree": 0, "too_close_to_tell": 2}}, "all methods": {"on_each_member's_sign": {"agree": 3, "disagree": 0}, "on_each_pair's_order": {"agree": 0, "disagree": 2, "too_close_to_tell": 1}}, "HSE06-D3(BJ) against r²SCAN+rVV10": {"on_each_member's_sign": {"agree": 3, "disagree": 0}, "on_each_pair's_order": {"agree": 2, "disagree": 0, "too_close_to_tell": 1}, "mean_difference": 0.0633, "mean_absolute_difference_as_percent_of_the_mean_size": 4.9, "mean_absolute_difference_in_changes_between_members_as_percent_of_their_mean_size": 25.0}, "rev-vdW-DF2 against r²SCAN+rVV10": {"on_each_member's_sign": {"agree": 3, "disagree": 0}, "on_each_pair's_order": {"agree": 2, "disagree": 0, "too_close_to_tell": 1}, "mean_difference": 0.04, "mean_absolute_difference_as_percent_of_the_mean_size": 3.1, "mean_absolute_difference_in_changes_between_members_as_percent_of_their_mean_size": 25.0}, "ωB97M-V against r²SCAN+rVV10": {"on_each_member's_sign": {"agree": 3, "disagree": 0}, "on_each_pair's_order": {"agree": 2, "disagree": 0, "too_close_to_tell": 1}, "mean_difference": 0.0833, "mean_absolute_difference_as_percent_of_the_mean_size": 6.5, "mean_absolute_difference_in_changes_between_members_as_percent_of_their_mean_size": 62.5}, "RPBE against r²SCAN+rVV10": {"on_each_member's_sign": {"agree": 3, "disagree": 0}, "on_each_pair's_order": {"agree": 0, "disagree": 2, "too_close_to_tell": 1}, "mean_difference": -0.107, "mean_absolute_difference_as_percent_of_the_mean_size": 8.3, "mean_absolute_difference_in_changes_between_members_as_percent_of_their_mean_size": 200.0}}}]}